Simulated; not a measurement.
{"formula": "SrBi2Ta2O9", "space_group": "Aea2", "property": "electric field gradients and quadrupole couplings", "method": {"name": "r²SCAN", "program": "dft", "known_error": "In our tests on 74 crystals, 83 quadrupole couplings of various elements lay typically 10% from the measured ones, and within 25% four times in five, though small ones can be far off."}, "notes": ["The gradients are for atoms at rest. Vzz is the tensor's principal value of largest size. A coupling is the size of eQVzz/h, for the isotope's tabulated quadrupole moment Q (Stone, IAEA, INDC(NDS)-0833, 2021, and for Bi arXiv:2503.19488). A site's number counts its element's sites in the structure's order. The gradients are calculated with harder PAW data than usual, which can change the gradients at elements other than Bi by about a tenth.", "Spin–orbit coupling is left out, which can move the gradients at and beside Bi and Ta. In our tests it moved some heavy elements' by next to nothing, and Bi's in Bi₂Se₃ by over half."], "caution": "Some of these results are doubtful; see the notes after them.", "values": {"sites": {"Sr": {"Vzz_1e21_V_per_m2": -0.48, "asymmetry": 0.72, "isotope": "87Sr", "quadrupole_coupling_size_MHz": 3.51, "highest_NQR_line_MHz": 0.56}, "Bi": {"Vzz_1e21_V_per_m2": -52.9, "asymmetry": 0.28, "Vzz_axis": "at 36° to its shortest bond (to O)", "isotope": "209Bi", "quadrupole_coupling_size_MHz": 539, "highest_NQR_line_MHz": 89.3}, "Ta": {"Vzz_1e21_V_per_m2": -10.7, "asymmetry": 0.4, "isotope": "181Ta", "quadrupole_coupling_size_MHz": 817, "highest_NQR_line_MHz": 172}, "O1": {"Vzz_1e21_V_per_m2": 2.69, "asymmetry": 0.07, "isotope": "17O", "quadrupole_coupling_size_MHz": 1.67, "highest_NQR_line_MHz": 0.5}, "O2": {"Vzz_1e21_V_per_m2": -2.92, "asymmetry": 0.93, "isotope": "17O", "quadrupole_coupling_size_MHz": 1.81, "highest_NQR_line_MHz": 0.484}, "O3": {"Vzz_1e21_V_per_m2": 2.11, "asymmetry": 0.43, "isotope": "17O", "quadrupole_coupling_size_MHz": 1.31, "highest_NQR_line_MHz": 0.379}, "O4": {"Vzz_1e21_V_per_m2": 2.21, "asymmetry": 0.74, "isotope": "17O", "quadrupole_coupling_size_MHz": 1.37, "highest_NQR_line_MHz": 0.378}, "O5": {"Vzz_1e21_V_per_m2": 4.8, "asymmetry": 0.88, "isotope": "17O", "quadrupole_coupling_size_MHz": 2.97, "highest_NQR_line_MHz": 0.802}}}, "structure": {"cell": {"a": 5.554, "b": 25.159, "c": 5.585}, "sites": [["Sr", "4a", 0, 0, 0], ["Bi", "8b", -0.0065, 0.2003, 0.1081], ["Ta", "8b", -0.0004, 0.0833, 0.5016], ["O", "4a", 0, 0, 0.4866], ["O", "8b", -0.0113, 0.158, 0.477], ["O", "8b", 0.2384, 0.076, 0.2304], ["O", "8b", 0.2405, 0.4256, 0.2508], ["O", "8b", 0.2545, 0.2499, 0.8035]], "relaxed_in": "r²SCAN", "starting_structure": "a calculated one from the Open Quantum Materials Database"}, "ground_state": {"method": "r²SCAN", "program": "dft", "energy_above_hull_meV_per_atom": 5, "magnetic_order": "none"}, "notes_on_the_results": {"notes": ["By Löwdin's projections, Bi's p orbital along the axis of Vzz holds 0.63 electrons, and the two across it 0.50 each on average. These counts move charge from anions to cations, so they compare only between sites with like neighbours, and to about 0.03 electron. In our tests an imbalance of under 0.2 electron followed the gradient poorly.", "Where the asymmetry is near 1, Vzz's sign and axis say little.", "The remaining notes are on the crystal's structure and ground state.", "The crystal lies 5 meV per atom above another structure of this formula, a measured one (COD 1525918) in space group Cmc2_1.", "Without spin–orbit coupling, a wide gap in r²SCAN of an oxide of Bi is typically within about 10% of the measured edge of absorption."]}, "run_times": {"this_property": ["r²SCAN single point with electric field gradients (28 atoms, 100 k-points, 800 eV cutoff): 55 s on 16 vCPUs (AMD EPYC).", "r²SCAN single point (28 atoms, 100 k-points): 24 s on 16 vCPUs (AMD EPYC).", "Together these used 21 vCPU-minutes."]}}